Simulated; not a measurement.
{"formula": "Rh3Ir2Pt3", "space_group": "Immm", "property": "optical response and colour of a metal", "method": {"name": "r²SCAN", "program": "dft", "known_error": "In our tests on 21 metals, its reflectance near 633 nm missed the measured one by 4 percentage points in the median, but by 19 to 28 in copper, TiN and AuAl₂, and in an earlier test by 38 in VN."}, "notes": ["The spectrum is that of independent particles, without local fields or spin–orbit coupling. The free electrons' damping isn't calculated, but taken as 0.1 eV. The transitions between bands are smeared by 0.1 eV, and their lifetimes, which would smooth peaks and dips, are left out.", "A reflectance is a flat surface's at normal incidence, and the colour is that of its mirror reflection in daylight. They and ε are means over polarisations. The film is free-standing and has that mean ε, and the sunlight is AM1.5G. The sphere is far smaller than the wavelength, and a value for a range is a mean over photon energy.", "The lowest plasmon is taken as the first energy at which ε₁ rises through zero with an ε₂ under 2, or under 5 if that zero is sharp."], "structure": {"cell": {"a": 3.858, "b": 3.86, "c": 15.495}, "sites": [["Rh", "2a", 0, 0, 0], ["Rh", "4j", 0.5, 0, 0.3712], ["Ir", "4i", 0, 0, 0.2503], ["Pt", "2c", 0.5, 0.5, 0], ["Pt", "4j", 0.5, 0, 0.1267]], "relaxed_in": "r²SCAN", "starting_structure": "a calculated one from the Alexandria database"}, "values": {"unscreened_plasma_energy_of_free_electrons_eV": 7.32, "least_unscreened_plasma_energy_over_polarisations_eV": 6.75, "polarisation_of_plasmon_and_onset": "along a", "lowest_plasmon_eV": null, "interband_onset_eV": null, "reflectance_percent": {"450 nm": 76, "550 nm": 78, "633 nm": 80, "650 nm": 80}, "permittivity_at_633_nm": {"ε1": -31, "ε2": 29}, "interband_ε2": {"0.5 eV": 216, "0.75 eV": 89, "1 eV": 59, "1.25 eV": 47, "1.5 eV": 39, "2 eV": 28, "3 eV": 14, "5 eV": 4.2}, "plasmonic_quality_−ε1/ε2_at_633_nm": 1.1, "colour_CIELAB": {"L*": 91, "a*": 0, "b*": 2, "C*": 2}, "sunlight_absorbed_by_an_opaque_piece_percent": 18, "daylight_through_a_10_nm_film_percent": 12, "width_of_hyperbolic_range_eV": 0.0, "absorption_of_a_small_sphere_in_water_um2_per_um3": {"400 to 700 nm": 7.5, "700 to 1350 nm": 1.5}, "mean_interband_ε2_from_800_to_2500_nm": 74}, "ground_state": {"method": "r²SCAN", "program": "dft", "energy_above_hull_meV_per_atom": 35, "magnetic_order": "none"}, "notes_on_the_results": {"notes": ["The free electrons' plasma energy is 7.32 eV (7.6 along a, 7.6 along b and 6.8 along c). The plasmon is given for light polarised along a, where the crystal conducts best. That polarisation's ε₁ first rises through zero at 8.26 eV, but with an ε₂ of 3.0 that is too damped to count as a plasmon. With such a loss a zero counts only if its width is under a fifth of its energy, and this one's width is 5.89 eV. That polarisation has no plasmon up to 24 eV.", "For light polarised along a, the ε₂ of the transitions between bands is already over 1 at 0.3 eV, the lowest energy that is looked at, so no onset is given.", "The absorption of a small sphere of it in water has no strong, clear peak between 0.5 and 5 eV, but rises to 99 μm² per μm³ by 5 eV. The sphere's plasmon needs ε₁ near −3.5 and a small ε₂."]}, "run_times": {"this_property": ["r²SCAN single point with independent-particle optics (8 atoms, 512 k-points, 149 bands, k·p interpolation between the k-points): 2.6 min on 4 vCPUs (AMD EPYC)."]}}